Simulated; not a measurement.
{"formula": "Ca2AlNbO6", "space_group": "P2_1/c", "property": "orbital make-up of the electronic states", "method": {"name": "r²SCAN, with Löwdin's projections of the states", "program": "our DFT code", "known_error": "In our tests on 61 crystals, our DFT code and VASP agreed within 0.05 eV on a centre and 1 point on a share nine times in ten, but another choice of orbitals often changes a share by 10 to 60% of itself, and typically moves a centre by 0.1 eV, or by 0.3 for an early metal's d and 0.7 for a metal's p."}, "notes": ["Our DFT code projects the states on free atoms' orbitals, made orthogonal by Löwdin's method, and our own script averages over energy, so counts and shares are approximate.", "A shell's centre is the mean energy of the middle 80% of its filled states, over all its element's atoms, and its marks are the means around their 10% and 90% points. Its count includes its share of the bonds, so a formally empty shell has one too.", "What a shell has below the lowest energy that is counted, as in the 2s bands of N, O and F, is left out, so its count can be short.", "Energies are from the valence-band top, and states are counted down to −12 eV. A shell may have gaps between its marks, so its centre is a mean and needn't be a level. Weight in a distant band can pull a mark far out, and the centre too.", "The shares of the highest filled and the lowest empty state are means over any states that are degenerate with them. Those within 0.3 eV can differ, since a flatter band nearby can outweigh that state.", "The rest of the states lies in shells that aren't named, such as most elements' outer s, or in no orbital, as between the atoms. Most metals' empty p shells aren't projected on, so their neighbours' counts and shares take in part of that weight.", "The empty d shell of Ca is projected on for the shares, and not for the counts.", "The d shell of Ca is wide enough to take in part of the neighbours' states, so its weight in the filled states can be too high.", "The remaining notes are on the crystal's structure and ground state.", "In a wide-gap oxide of Ti, V, Nb, Ta, Mo or W, the gap in r²SCAN is typically 0 to 15% below the measured edge of absorption, by our tests."], "structure": {"cell": {"a": 5.36, "b": 5.425, "c": 9.296, "beta": 125.08}, "sites": [["Ca", "4e", 0.2414, 0.0368, 0.749], ["Al", "2a", 0, 0, 0], ["Nb", "2d", 0.5, 0, 0.5], ["O", "4e", 0.1698, 0.2171, 0.4626], ["O", "4e", 0.2449, 0.7085, 0.462], ["O", "4e", 0.3171, 0.0164, 0.2449]], "relaxed_in": "r²SCAN", "starting_structure": "a calculated one from the Open Quantum Materials Database"}, "values": {"filled_shells": {"Al 3p": {"electrons_per_atom": 0.7, "centre_eV": -3.69, "lower_mark_eV": -4.6, "upper_mark_eV": -1.8}, "Nb 4d": {"electrons_per_atom": 2.6, "centre_eV": -3.51, "lower_mark_eV": -4.8, "upper_mark_eV": -1.9}, "O 2p": {"electrons_per_atom": 5.1, "centre_eV": -1.96, "lower_mark_eV": -4.3, "upper_mark_eV": -0.3}}, "shares_within_0.3_eV_of_the_valence_band_top_percent": {"O 2p": 95, "Ca 3d": 3, "the rest": 2}, "shares_within_0.3_eV_of_the_conduction_band_bottom_percent": {"Nb 4d": 68, "O 2p": 20, "Ca 3d": 6, "Al 3p": 1, "the rest": 6}, "shares_of_the_highest_filled_state_percent": {"O 2p": 95, "Ca 3d": 3, "Nb 4d": 1, "the rest": 2}, "shares_of_the_lowest_empty_state_percent": {"Nb 4d": 67, "O 2p": 20, "Ca 3d": 6, "the rest": 7}}, "ground_state": {"method": "r²SCAN", "program": "our DFT code", "energy_above_hull_meV_per_atom": 0, "magnetic_order": "none"}, "run_times": {"this_property": ["Our DFT code, r²SCAN single point with density of states, 2 runs (20 atoms, 100 k-points, 880-point k-mesh for the density of states): 34 to 41 s each on 16 vCPUs.", "Of these, the runs added for the analysis of the shells used 9.1 vCPU-minutes.", "Of these, the runs added for the analysis of the band edges used 11 vCPU-minutes."]}}